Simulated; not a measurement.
{"formula": "Cu2HgIn2S5", "space_group": "Cm", "property": "surface energy and work function", "of": {"face": "(1 0 0)", "terminations": ["half a plane of HgS, with CuS at 1.95 Å beneath it as cut", "half a plane of HgS, with In at 2.19 Å beneath it as cut"]}, "method": {"name": "r²SCAN on a slab", "program": "dft", "known_error": "In our r²SCAN tests, work functions were 0.2 eV too low on average and up to 0.7 (37 faces of 16 crystals), and five elements' mean surface energies within 21% of measurement; compounds' are untested."}, "notes": ["The surface stress is rough: in our test on one face of a metal, it went from 0.8 to 1.9 N/m with the mesh and the thickness.", "The cut leaves half of one plane on each side, and a face that ends in a whole plane can have very different values.", "The cut breaks 4.5 Hg–S (2.49 to 2.66 Å), 2.3 Cu–S (2.32 Å) and 2.3 In–S (2.46 Å) bonds per nm², for the two new faces together.", "The slab's two sides differ, so its energy and stress are their means, and any pair of numbers is in the order of the terminations.", "The slab is bare and stoichiometric. A learned potential (PET-OMat) chose its cut and starting positions, from which r²SCAN relaxed it, with its middle held. A reconstruction may have been missed, and no other thickness was tried.", "The values leave out spin–orbit coupling.", "The remaining notes are on the crystal's structure and ground state.", "r²SCAN puts Cu's and Ag's filled d levels too high, so such a compound's gap is typically 0.6 to 1.1 eV too narrow, and can close."], "values": {"mean_surface_energy_J_per_m2": 0.58, "work_function_eV": [5.75, 5.0], "mean_tensile_surface_stress_averaged_over_directions_N_per_m": 0.6, "outer_atoms_move_out_from_slab_middle_A": [{"S": 0.31, "Hg": -0.39}, {"S": -0.08, "Hg": -0.88}]}, "structure": {"cell": {"a": 20.693, "b": 3.966, "c": 5.594, "beta": 105.4}, "sites": [["Cu", "2a", 0, 0, 0], ["Cu", "2a", 0.1904, 0, 0.1943], ["Hg", "2a", 0.4031, 0, 0.4162], ["In", "2a", 0.5949, 0, 0.6054], ["In", "2a", 0.7924, 0, 0.8068], ["S", "2a", 0.0946, 0, 0.3321], ["S", "2a", 0.2857, 0, 0.526], ["S", "2a", 0.4997, 0, 0.7936], ["S", "2a", 0.6939, 0, 0.9818], ["S", "2a", 0.9012, 0, 0.1216]], "relaxed_in": "r²SCAN", "starting_structure": "a calculated one, made by putting other elements into a structure from the Materials Project or the Crystallography Open Database and relaxing it with the learned potential PET-OMat", "slab": {"atoms": 40, "thickness_A": 20.0, "surface_cell": {"a": 3.97, "b": 11.19, "gamma": 90.0}}}, "ground_state": {"method": "r²SCAN", "program": "dft", "energy_above_hull_meV_per_atom": 13, "magnetic_order": "none"}, "notes_on_the_results": {"notes": ["Another cut of this face gives 0.52 J/m², as the mean of its two sides."]}, "run_times": {"this_property": ["The learned potential PET-OMat, first guess at the structure, which DFT may not use (10 atoms): 10 s on 4 vCPUs (AMD EPYC).", "The learned potential PET-OMat, screening and relaxations of candidate slabs, 3 runs (at most 112 atoms): from 41 s (1 face) to 5.9 min (14 faces) on 16 vCPUs, summing to 8.0 min.", "r²SCAN relaxation in a fixed cell, 5 runs (cell with vacuum): from 43 s (20 atoms, 70 k-points, 5 steps) to 17 min (60 atoms, 20 k-points, 29 steps) on 16 vCPUs (AMD EPYC), summing to 28 min.", "r²SCAN single point, 9 runs: from 46 s (10 atoms, 980 k-points) to 4.1 min (60 atoms, 42 k-points, cell with vacuum) on 16 vCPUs (AMD EPYC), summing to 20 min.", "r²SCAN single point with band energies (60 atoms, 42 k-points, bands at 17 k-points, cell with vacuum): 5.3 min on 16 vCPUs (AMD EPYC).", "Together these used 16 vCPU-hours.", "These runs were for 5 cuts of its faces together."]}}